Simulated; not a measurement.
{"formula": "CsSO2F", "space_group": "Pnma", "property": "electric field gradients and quadrupole couplings", "method": {"name": "r²SCAN", "program": "dft", "known_error": "In our tests on 74 crystals, 83 quadrupole couplings of various elements lay typically 10% from the measured ones, and within 25% four times in five, though small ones can be far off."}, "notes": ["The gradients are for atoms at rest. Vzz is the tensor's principal value of largest size. A coupling is the size of eQVzz/h, for the isotope's tabulated quadrupole moment Q (Stone, IAEA, INDC(NDS)-0833, 2021).", "The remaining notes are on the crystal's structure and ground state.", "The gap in r²SCAN is typically 20 to 30% too narrow, by our tests."], "values": {"sites": {"Cs": {"Vzz_1e21_V_per_m2": 1.47, "asymmetry": 0.18, "isotope": "133Cs", "quadrupole_coupling_size_MHz": 0.122, "highest_NQR_line_MHz": 0.026}, "S": {"Vzz_1e21_V_per_m2": -21.2, "asymmetry": 0.74, "isotope": "33S", "quadrupole_coupling_size_MHz": 35.5, "highest_NQR_line_MHz": 19.3}, "O": {"Vzz_1e21_V_per_m2": 9.77, "asymmetry": 0.6, "Vzz_axis": "towards a neighbouring S", "isotope": "17O", "quadrupole_coupling_size_MHz": 6.04, "highest_NQR_line_MHz": 1.71}, "F": {"Vzz_1e21_V_per_m2": 17.7, "asymmetry": 0.06}}}, "structure": {"cell": {"a": 7.868, "b": 6.734, "c": 7.96}, "sites": [["Cs", "4c", 0.1414, 0.25, 0.1112], ["S", "4c", 0.0648, 0.25, 0.6323], ["O", "8d", 0.0965, 0.0695, 0.7315], ["F", "4c", 0.2496, 0.25, 0.5076]], "relaxed_in": "r²SCAN", "starting_structure": "a calculated one from the Materials Project"}, "ground_state": {"method": "r²SCAN", "program": "dft", "energy_above_hull_meV_per_atom": 53, "magnetic_order": "none"}, "notes_on_the_results": {"notes": ["By Löwdin's projections, O's p orbital along the axis of Vzz holds 1.45 electrons, and the two across it 1.73 each on average. These counts move charge from anions to cations, so they compare only between sites with like neighbours, and to about 0.03 electron. In our tests such counts followed large changes of a gradient, but not always those of about 10%."]}, "run_times": {"this_property": ["r²SCAN single point with electric field gradients (20 atoms, 96 k-points): 18 s on 4 vCPUs (AMD EPYC).", "r²SCAN single point (20 atoms, 96 k-points): 35 s on 4 vCPUs (AMD EPYC).", "Together these used 3.5 vCPU-minutes."]}}